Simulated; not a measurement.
{"formula": "Sm(OH)2Cl", "space_group": "Pnma", "property": "Seebeck coefficient against doping and temperature", "of": {"carriers": "holes"}, "method": {"name": "Boltzmann equation at a constant relaxation time, on HSE06's bands without spin–orbit coupling", "program": "Our DFT code and BoltzTraP2 26.3.1", "known_error": "In our only tests with gaps over 1 eV in r²SCAN, on three oxides and TiCoSb, whose gaps reach 2.2 eV, it fell short of all 14 measured coefficients, typically by a third. Those tests were with spin–orbit coupling. Our tests had bands that were fitted to HSE06's levels at fewer k-points. Our checks add no k-points between the lines that a note describes, so a value can occasionally be off by several times what they show, above all where many bands cross near an edge, as in a supercell."}, "notes": ["Each mass is that of one parabolic band with as many holes and the same conductivity or Seebeck coefficient.", "The values without an axis are for grains of all orientations side by side.", "While one sign of carrier conducts, the coefficient depends on how the relaxation time changes with energy, and not on its length. The second set of values has scattering in proportion to the density of states, which in doped crystals missed measurements by more, nearly always falling short, and sometimes had the wrong sign.", "Doping only moves the Fermi level in the static crystal's bands, which is crude at 10²¹ per cm³. Phonon drag and polarons are left out, and whether the crystal can be so doped or so heated isn't calculated.", "The remaining notes are on the crystal's structure and ground state.", "Sm is calculated as trivalent, with its 4f electrons held in the core, so their moment and levels are left out. Its PAW file is pslibrary's, regenerated with an added f projector that was set by agreement with VASP.", "Sm's empty 4f level may really lie below the conduction band, and narrow the gap.", "The gap in r²SCAN is usually too narrow, unless a real 4f level lies inside it."], "caution": "Some of these results are doubtful; see the notes after them.", "structure": {"cell": {"a": 12.663, "b": 3.752, "c": 6.263}, "sites": [["Sm", "4c", 0.0609, 0.25, 0.2483], ["O", "4c", 0.0444, 0.25, 0.6332], ["O", "4c", 0.4184, 0.25, 0.5003], ["H", "4c", 0.1136, 0.25, 0.6988], ["H", "4c", 0.3475, 0.25, 0.4432], ["Cl", "4c", 0.2809, 0.25, 0.9092]], "relaxed_in": "r²SCAN", "starting_structure": "a measured one from the Crystallography Open Database"}, "values": {"net_doping_per_cm3": [1e+18, 1e+19, 1e+20, 1e+21], "seebeck_coefficient_microvolt_per_K": {"300 K": [602, 405, 217, 79], "600 K": [707, 509, 314, 142], "900 K": [764, 565, 368, 183]}, "seebeck_coefficient_with_scattering_by_density_of_states_microvolt_per_K": {"300 K": [538, 341, 158, 36], "600 K": [638, 440, 247, 85], "900 K": [696, 498, 302, 123]}, "seebeck_coefficient_by_axis_microvolt_per_K": {"a": {"300 K": [616, 419, null, null], "600 K": [null, null, null, null], "900 K": [null, null, null, null]}, "b": {"300 K": [628, 431, 243, 101], "600 K": [742, 544, 348, 170], "900 K": [796, 598, 401, 210]}, "c": {"300 K": [592, 394, 207, 70], "600 K": [693, 495, 300, 129], "900 K": [747, 549, 352, 166]}}, "conductivity_over_relaxation_time_1e18_per_ohm_m_s": {"300 K": [0.015, 0.15, 1.5, 12], "600 K": [0.013, 0.13, 1.3, 11], "900 K": [0.011, 0.11, 1.1, 9.9]}, "conductivity_over_relaxation_time_by_axis_1e18_per_ohm_m_s": {"a": {"300 K": [0.0069, 0.069, null, null], "600 K": [null, null, null, null], "900 K": [null, null, null, null]}, "b": {"300 K": [0.0083, 0.083, 0.84, 9.2], "600 K": [0.0089, 0.089, 0.9, 9.4], "900 K": [0.009, 0.09, 0.9, 9.1]}, "c": {"300 K": [0.031, 0.31, 2.9, 21], "600 K": [0.023, 0.23, 2.3, 19], "900 K": [0.019, 0.19, 1.8, 16]}}, "fermi_level_below_the_valence_band_top_eV": {"300 K": [-0.12, -0.06, 0.01, 0.13], "600 K": [-0.29, -0.18, -0.05, 0.11], "900 K": [-0.5, -0.32, -0.14, 0.07]}, "conductivity_mass_in_electron_masses": {"300 K": [1.8, 1.9, 1.9, 2.3], "600 K": [2.2, 2.2, 2.2, 2.5], "900 K": [2.6, 2.6, 2.6, 2.8]}, "seebeck_mass_in_electron_masses": {"300 K": [2.3, 2.3, 2.4, 2.7], "600 K": [2.6, 2.6, 2.6, 2.8], "900 K": [2.7, 2.7, 2.7, 2.7]}, "highest_power_factor_over_relaxation_time_1e10_W_per_m_K2_s": {"300 K": 8.3, "600 K": 22, "900 K": 33}, "doping_at_that_power_factor_per_cm3": {"300 K": 4e+20, "600 K": 1e+21, "900 K": 1e+21}, "seebeck_coefficient_at_that_power_factor_microvolt_per_K": {"300 K": 131, "600 K": 142, "900 K": 183}, "gap_of_these_bands_eV": 6.18}, "ground_state": {"method": "r²SCAN", "program": "our DFT code", "energy_above_hull_meV_per_atom": 0, "magnetic_order_without_4f_moments": "none"}, "notes_on_the_results": {"notes": ["HSE06's levels were calculated at every k-point. A rough fit to them, from r²SCAN's bands, served only to choose the first of those k-points.", "The bands have a gap of 6.18 eV, against a gap of 5.23 eV in r²SCAN. The 4f electrons of Sm are held in the core. That leaves out their moments, which would scatter the carriers, and their levels, which may lie in the gap and trap them.", "These bands leave out spin–orbit coupling, which our DFT code can't give with the PAW files that we made to hold 4f in the core. It would change the coefficient wherever it splits or moves a band's edge. In VASP's r²SCAN, the bands have a gap of 5.20 eV with it, and a gap of 5.23 eV without.", "The sums count the calculated bands' states within 1.2 eV of the band edges, with BoltzTraP2's limit on the Fermi function's argument (fd._FD_XMAX) set to 60. For the second set, our script finds the mean squared velocity at each energy in bins of 0.005 meV, on up to eight randomly shifted k-meshes.", "BoltzTraP2 interpolated the bands from 203 k-points that symmetry leaves distinct, and misses further points near the edges by about 2 meV. The crystal's lattice planes lie up to 12.7 Å apart, so each k-point near a band edge was put on a line of 12 across the zone, at right angles to those planes. As a check, the sums were repeated with lines of half as many, and with a Fourier series that is smoother from one line to the next, each time with other random shifts. That changes the given tables of Seebeck coefficients and conductivities by 5% or less, with a coefficient's size taken as at least 86 μV/K and at most 500. Any that it changes by over 5%, or doesn't give, is null, as is an axis's coefficient wherever its conductivity is. So is any mass or power factor that rests on one, or itself changes by over 10%, or whose best doping isn't settled.", "The highest power factor is sought among the dopings of 10¹⁷ to 10²¹ per cm³ that give the coefficient the carriers' own sign, and leave the Fermi level within 0.5 eV of the gap. At 600 and 900 K it is still rising at one of those limits."]}, "run_times": {"this_property": ["Our DFT code, r²SCAN single point with band energies, 2 runs (24 atoms, 30 k-points): 7 s (bands at 36 k-points) and 13 s (bands at 70 k-points) on 16 vCPUs (Intel Xeon).", "Our DFT code, r²SCAN single point with band energies, 3 runs (24 atoms, 30 k-points): from 17 s (bands at 5 k-points) to 21 s (bands at 12 k-points) on 4 vCPUs (Intel Xeon), summing to 58 s.", "Gaussian-process model of a hybrid's correction to the bands, 4 runs: 1 to 3 s each on 4 vCPUs, summing to 9 s.", "Our DFT code, HSE06 single point with band energies, 5 runs (24 atoms, 30 k-points, light settings): from 4.0 min (bands at 16 k-points) to 78 min (bands at 120 k-points) on 16 vCPUs (Intel Xeon), summing to 2.0 h.", "BoltzTraP2, band interpolation and Boltzmann transport, 3 runs (24 atoms, 16 bands): from 29 s (203 irreducible k-points) to 33 s (125 irreducible k-points) on 4 vCPUs (AMD EPYC), summing to 92 s.", "Together these used 33 vCPU-hours."]}}